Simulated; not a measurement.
{"formula": "KNaS", "space_group": "Pnma", "property": "point defect", "of": {"defect": "S vacancy"}, "method": {"name": "r²SCAN supercell at one k-point, searched from several starting structures in PBEsol, corrected for its size, and set against HSE06's band edges", "program": "VASP 6.6.1, with our DFT code for the band edges and the permittivity, and pydefect 0.10.1 for the correction", "known_error": "Seven anion vacancies' levels were 0.6 eV from measured ones on average; formation energies were 0.5 eV off for Schottky and Frenkel pairs, nearly all in halides, and a like calculation of neutral oxygen vacancies was 0.8 eV off."}, "notes": ["Charges from +2 to 0 were calculated, in a supercell of 48 atoms whose images lie 11.4 Å apart. There, at one mean-value k-point, away from Γ, VASP relaxed six defect structures with PBEsol, and then, with r²SCAN, the best at each charge that the defect held. A relaxation stops, often at its first step in the second functional, once it is predicted to gain under 4 meV more in the first or 8 meV in the second, and that gain is counted. One that runs out of steps may have up to 50 meV left. The size correction (after Kumagai and Oba) uses a static permittivity of 7.4 to 8.1 by axis.", "Aligned by the mean electrostatic potential, HSE06's valence-band top lies 0.43 eV below r²SCAN's, and its conduction-band bottom 0.04 eV below r²SCAN's, whose gap is 3.23 eV with the supercell's settings. Unless it is said below, a deep level stays put while those edges move, so its depth changes by that edge's shift.", "The remaining notes are on the crystal's structure and ground state.", "The gap in r²SCAN is typically 20 to 30% too narrow, by our tests."], "caution": "Some of these results are doubtful; see the notes after them.", "structure": {"cell": {"a": 7.783, "b": 4.632, "c": 8.297}, "sites": [["K", "4c", 0.0121, 0.25, 0.1845], ["Na", "4c", 0.146, 0.25, 0.5757], ["S", "4c", 0.282, 0.25, 0.8953]], "relaxed_in": "r²SCAN", "starting_structure": "a calculated one from the Materials Project"}, "values": {"host_band_gap_eV": 3.62, "stable_charges": [2, 1, 0], "further_charges_may_be_stable": true, "transition_levels": [{"charges": "+2/+1", "above_valence_band_eV": 1.37, "below_conduction_band_eV": 2.25}, {"charges": "+1/0", "above_valence_band_eV": 2.67, "below_conduction_band_eV": 0.94}], "formation_energy_with_fermi_level_at_valence_band_top_eV": {"+2": -3.08, "+1": -1.71, "0": 0.97}, "formation_energy_with_fermi_level_in_mid_gap_eV": 0.1, "growth_for_these_energies": {"favours_the_defect": "most", "chemical_potentials_from_elements_at_0_K_eV": {"S": -3.89}, "in_equilibrium_with": ["elemental K", "elemental Na"]}, "opposite_growth": {"chemical_potentials_from_elements_at_0_K_eV": {"S": -0.5}, "in_equilibrium_with": ["solid Na₂S from the Materials Project", "solid K₂S₂ from the Materials Project"], "adds_to_formation_energy_eV": 3.39}, "unpaired_electrons": {"+2": 0, "+1": 1, "0": 0}, "capture_of_a_carrier": {"charge_before": 2, "captures": "electron", "zero_phonon_line_eV": 2.24, "relaxation_energy_eV": 0.69, "mean_phonon_energy_meV": 23, "huang_rhys_factor": 30.4, "classical_barrier_to_nonradiative_capture_eV": 0.87, "emission_peak_if_radiative_eV": 1.55, "emission_width_at_300_K_eV": 0.46}}, "ground_state": {"method": "r²SCAN", "program": "our DFT code", "energy_above_hull_meV_per_atom": 0, "magnetic_order": "none"}, "notes_on_the_results": {"notes": ["At a charge of +2, its 4 nearest Na (at first 2.81 to 2.86 Å away) move about 0.4 Å outwards, and its 5 nearest K (at first 3.19 to 3.32 Å away) move about 0.2 Å outwards. At a charge of +1, with one unpaired electron and 47% of the atoms' spin on five K, its 4 nearest Na (at first 2.81 to 2.86 Å away) move about 0.2 Å outwards, and its 5 nearest K (at first 3.19 to 3.32 Å away) move about 0.15 Å outwards. At a charge of 0, its 4 nearest Na (at first 2.81 to 2.86 Å away) move by under 0.05 Å on average, and its 5 nearest K (at first 3.19 to 3.32 Å away) move about 0.1 Å outwards.", "At a charge of +2 the defect can capture an electron from the conduction-band bottom, which frees 2.24 eV. The atoms then move, by 2.6 amu^½ Å in mass-weighted distance, and give 0.69 eV to phonons, so the emission peaks at 1.55 eV. Of that relaxation, 0.35 eV is the correction for the cell's size, mostly for the ions' polarisation beyond it. The motion and its forces are only those within the cell. By the forces that set off that motion, the phonons' mean energy is 23 meV, and so the Huang–Rhys factor is 30. That makes the band 0.30 eV wide at half its height in the cold, and 0.46 eV at 300 K. The two states' parabolas cross 0.87 eV up, which is the classical barrier to capture without light. Any error in HSE06's gap passes into these energies. Stiff modes rule the phonons' mean energy, so the Huang–Rhys factor is a lower bound. In our tests in GaN, this method's emission peaks were 0.15 to 0.9 eV too low.", "No run was made at a negative charge, since the search stops where PBEsol shows no level of the defect's own for more electrons, so such a state isn't ruled out.", "With the Fermi level less than 1.71 eV above the valence-band top its energy is below zero, so it would form until it had pushed the Fermi level back.", "HSE06 often makes so wide a gap too narrow, by a few tenths of an eV or, in the widest, by over 2 eV, so levels may lie further from one edge or both than is given, and one just inside the true gap may be missed. The edges' error also passes into the formation energies of charged states, and of those with a shallow or localised carrier."]}, "run_times": {"this_property": ["Our DFT code, r²SCAN single point (12 atoms, 45 k-points): 6 s on 4 vCPUs (Intel Xeon Platinum 8488C).", "Our DFT code, HSE06 single point (12 atoms, 16 k-points): 25 s on 16 vCPUs (Intel Xeon).", "Our DFT code, r²SCAN single point with band energies (12 atoms, 72 k-points, bands at 4 k-points): 12 s on 4 vCPUs (Intel Xeon).", "Our DFT code, r²SCAN DFPT Γ-point phonons, permittivity and Born charges with their ground state (12 atoms, 45 k-points, further k-points of its own for the field's response): 42 s on 4 vCPUs (AMD EPYC 9R45).", "pydefect, finite-size charge corrections, 8 runs: 1 to 2 s each on 4 vCPUs (AMD EPYC), summing to 14 s.", "Its runs, timed or not, include those on the perfect crystal, and any on an element, but not those behind its hull of competing phases."]}}